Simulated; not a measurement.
{"formula": "KCl", "space_group": "Fm-3m", "property": "the elastic constants, and the bulk, shear and Young's moduli", "method": {"name": "small strains, starting from the crystal as relaxed in vdW-DF3-opt2", "program": "VASP 6.6.1", "run_in": "vdW-DF3-opt2", "as_run": ["VASP strained the relaxed crystal, in vdW-DF3-opt2."], "in_general": "The cell is strained slightly along each independent direction, its atoms are relaxed, and the elastic constants are read from the stresses, in the ground state's own method and magnetic order. The moduli are Hill's means for a dense polycrystal at 0 K. They say how a perfect crystal gives at first, and nothing of when it yields or breaks. Our DFT code, VASP or ABINIT gives the forces and stresses, and our own scripts fit the constants to them. Outside our DFT code they also relax the atoms, and they correct VASP's stress for its cutoff."}, "notes": ["VASP strained the relaxed crystal, in vdW-DF3-opt2."], "caution": "Some of these results are doubtful; see the notes after them.", "structure": {"cell": {"a": 6.223}, "sites": [["K", "4a", 0, 0, 0], ["Cl", "4b", 0.5, 0.5, 0.5]], "relaxed_in": "vdW-DF3-opt2", "starting_structure": "a measured one from the Crystallography Open Database"}, "values": {"bulk_modulus_in_GPa": 21, "shear_modulus_in_GPa": 11, "Young's_modulus_in_GPa": 28}, "notes_on_the_results": {"notes": ["Elastic constants in GPa (atoms relaxed under strains of about 1%): C₁₁ = 51.3, C₁₂ = 5.1, C₄₄ = 6.2.", "A polycrystal, by Hill's mean: bulk modulus 20.5 GPa, shear modulus 10.9 GPa, Young's modulus 27.8 GPa, Poisson's ratio 0.27. The crystal is so anisotropic that the mean is only a rough guide, since Reuss's and Voigt's bounds put the shear modulus between 8.8 and 13.0 GPa."]}, "run_times": {"this_calculation": ["The learned potential PET-OMat, finite-difference Hessian to precondition DFT's relaxation, 2 runs (2 atoms): 1 s each on 4 vCPUs (AMD EPYC).", "VASP, vdW-DF3-opt2 relaxation in a fixed cell for the elastic constants, 2 runs (2 atoms, 7×7×7 k-mesh, 1 step): 14 to 21 s each on 16 vCPUs (AMD EPYC).", "Together these used 9.5 vCPU-minutes."]}}